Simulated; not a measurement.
{"formula": "Ba3Sr2Bi3", "space_group": "P6_3/mcm", "property": "orbital make-up of the electronic states", "method": {"name": "r²SCAN+rVV10, with Löwdin's projections of the states", "program": "our DFT code", "known_error": "In our tests on 61 crystals, our DFT code and VASP agreed within 0.05 eV on a centre and 1 point on a share nine times in ten, but another choice of orbitals often changes a share by 10 to 60% of itself, and typically moves a centre by 0.1 eV, or by 0.3 for an early metal's d and 0.7 for a metal's p."}, "notes": ["Our DFT code projects the states on free atoms' orbitals, made orthogonal by Löwdin's method, and our own script averages over energy, so counts and shares are approximate.", "A shell's centre is the mean energy of the middle 80% of its filled states, over all its element's atoms, and its marks are the means around their 10% and 90% points. Its count includes its share of the bonds, so a formally empty shell has one too.", "Energies are from the valence-band top, and states are counted down to −17 eV. A shell may have gaps between its marks, so its centre is a mean and needn't be a level. Weight in a distant band can pull a mark far out, and the centre too.", "The shares of the highest filled and the lowest empty state are means over any states that are degenerate with them. Those within 0.3 eV can differ, since a flatter band nearby can outweigh that state.", "The rest of the states lies in shells that aren't named, such as most elements' outer s, or in no orbital, as between the atoms. Most metals' empty p shells aren't projected on, so their neighbours' counts and shares take in part of that weight.", "The empty d shells of Ba and Sr are projected on for the shares, and not for the counts.", "The d shells of Ba and Sr are wide enough to take in part of the neighbours' states, so their weight in the filled states can be too high.", "These states are calculated without spin–orbit coupling, which would split Ba 5p and Bi 6p, and could mix or swap the make-up of the band edges.", "The remaining notes are on the crystal's structure and ground state.", "The ground state's band edges weren't searched for again with spin–orbit coupling, so its gap with that may be too wide. The ground state's two gaps alone don't show whether spin–orbit coupling has inverted the bands.", "Without spin–orbit coupling, the gap in r²SCAN+rVV10 of a compound of Pb, Bi or Po can be far wider than the real one, as it is in PbTe and Bi₂Te₃.", "With spin–orbit coupling a gap in r²SCAN+rVV10 is usually too narrow, unless the bands are inverted, so it needn't be nearer the real one than the gap without.", "r²SCAN+rVV10 can choose the wrong magnetic order, or give one to a crystal that really has none."], "values": {"filled_shells": {"Ba 5p": {"electrons_per_atom": 6.0, "centre_eV": -14.2, "lower_mark_eV": -14.4, "upper_mark_eV": -14.1}, "Bi 6s": {"electrons_per_atom": 1.8, "centre_eV": -10.32, "lower_mark_eV": -10.7, "upper_mark_eV": -10.1}, "Bi 6p": {"electrons_per_atom": 4.9, "centre_eV": -1.84, "lower_mark_eV": -2.8, "upper_mark_eV": -1.0}}, "shares_within_0.3_eV_of_the_valence_band_top_percent": {"Ba 5d": 59, "Bi 6p": 20, "Sr 4d": 4, "the rest": 17}, "shares_within_0.3_eV_of_the_conduction_band_bottom_percent": {"Ba 5d": 42, "Sr 4d": 24, "Bi 6p": 5, "Bi 6s": 4, "the rest": 25}, "shares_of_the_highest_filled_state_percent": {"Bi 6p": 88, "Ba 5d": 9, "the rest": 3}, "shares_of_the_lowest_empty_state_percent": {"Sr 4d": 41, "Bi 6s": 12, "Ba 5d": 12, "Bi 6p": 3, "the rest": 32}}, "structure": {"cell": {"a": 10.013, "c": 7.624}, "sites": [["Ba", "6g", 0.2539, 0, 0.25], ["Sr", "4d", "1/3", "2/3", 0], ["Bi", "6g", 0.6062, 0, 0.25]], "relaxed_in": "r²SCAN+rVV10", "starting_structure": "a calculated one from the Alexandria database"}, "ground_state": {"method": "r²SCAN+rVV10", "program": "our DFT code", "energy_above_hull_meV_per_atom": 7, "magnetic_order": "antiferromagnetic"}, "notes_on_the_results": {"notes": ["The highest energy at which Ba 5p holds most of the states is −14.00 eV, and the next band begins 3.20 eV above that.", "The remaining notes are on the crystal's structure and ground state.", "Each spin is spread over several atoms or lies between them. The spin density's absolute value adds up to 0.89 μB per formula unit, and the moments within atomic spheres, without their signs, to 0.10. The state that counts as parallel spins has a net moment of 1.00 μB per formula unit."]}, "run_times": {"this_property": ["Our DFT code, r²SCAN+rVV10 single point with density of states, 2 runs (32 atoms, 4×4×4 k-mesh, 7×7×7 k-mesh for the density of states, spin-polarised): 30 to 42 min each on 16 vCPUs (Intel Xeon).", "Of these, the runs added for the analysis of the shells (methods run: r²SCAN+rVV10) used 8.1 vCPU-hours.", "Of these, the runs added for the analysis of the band edges (methods run: r²SCAN+rVV10) used 11 vCPU-hours.", "A calculation may also rest on runs that weren't added for it."]}}